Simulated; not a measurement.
{"formula": "Ba2Mg4GaSi3", "space_group": "P-4m2", "property": "orbital make-up of the electronic states", "method": {"name": "r²SCAN, with Löwdin's projections of the states", "program": "our DFT code", "known_error": "In our tests on 61 crystals, our DFT code and VASP agreed within 0.05 eV on a centre and 1 point on a share nine times in ten, but another choice of orbitals often changes a share by 10 to 60% of itself, and typically moves a centre by 0.1 eV, or by 0.3 for an early metal's d and 0.7 for a metal's p."}, "notes": ["Our DFT code projects the states on free atoms' orbitals, made orthogonal by Löwdin's method, and our own script averages over energy, so counts and shares are approximate.", "A shell's centre is the mean energy of the middle 80% of its filled states, over all its element's atoms, and its marks are the means around their 10% and 90% points. Its count includes its share of the bonds, so a formally empty shell has one too.", "Energies are from the Fermi level, and states are counted down to −17 eV. A shell may have gaps between its marks, so its centre is a mean and needn't be a level. Weight in a distant band can pull a mark far out, and the centre too.", "Densities of states are of both spins, and are converged to about 5%, except beside narrow peaks and in dips. Those at the Fermi level are averaged over about 0.1 eV, so beside a steep edge they take in its tail.", "The rest of the states lies in shells that aren't named, such as most elements' outer s, or in no orbital, as between the atoms. Most metals' empty p shells aren't projected on, so their neighbours' counts and shares take in part of that weight.", "The empty d shell of Ba is projected on for the shares, and not for the counts.", "The d shell of Ba is wide enough to take in part of the neighbours' states, so its weight at the Fermi level can be too high.", "These states are calculated without spin–orbit coupling, which would split Ba 5p."], "structure": {"cell": {"a": 4.632, "c": 11.448}, "sites": [["Ba", "2g", 0, 0.5, 0.2495], ["Mg", "1a", 0, 0, 0], ["Mg", "1b", 0.5, 0.5, 0], ["Mg", "2g", 0, 0.5, 0.6309], ["Ga", "1c", 0.5, 0.5, 0.5], ["Si", "1d", 0, 0, 0.5], ["Si", "2g", 0, 0.5, 0.8669]], "relaxed_in": "r²SCAN", "starting_structure": "a calculated one from the Alexandria database"}, "values": {"filled_shells": {"Ba 5p": {"electrons_per_atom": 6.0, "centre_eV": -13.36, "lower_mark_eV": -13.5, "upper_mark_eV": -13.0}, "Ga 4s": {"electrons_per_atom": 1.6, "centre_eV": -5.6, "lower_mark_eV": -7.9, "upper_mark_eV": -1.8}, "Ga 4p": {"electrons_per_atom": 2.8, "centre_eV": -1.8, "lower_mark_eV": -6.1, "upper_mark_eV": -0.3}, "Si 3p": {"electrons_per_atom": 4.1, "centre_eV": -1.62, "lower_mark_eV": -3.6, "upper_mark_eV": -0.4}}, "states_at_the_fermi_level_per_eV_per_atom": 0.44, "mean_states_per_eV_per_atom_in_ranges_from_the_fermi_level": {"−1.5 to 0 eV": 0.66, "−0.3 to 0 eV": 0.41, "0 to 0.3 eV": 0.31, "0 to 1.5 eV": 0.16}, "shares_at_the_fermi_level_percent": {"Si 3p": 52, "Ba 5d": 18, "Ga 4p": 18, "Ga 4s": 3, "the rest": 8}, "states_at_the_fermi_level_per_eV_per_atom_of_its_element": {"Ba 5d": 0.4, "Ga 4s": 0.15, "Ga 4p": 0.78, "Si 3p": 0.76}}, "ground_state": {"method": "r²SCAN", "program": "our DFT code", "energy_above_hull_meV_per_atom": 55, "magnetic_order": "none"}, "notes_on_the_results": {"notes": ["Within 1.5 eV of the Fermi level the density of states, per eV and atom and averaged over about 0.1 eV, is highest (0.87) at −1.15 eV. It stays above half of that from −2.03 to −0.33 eV, which reaches beyond those 1.5 eV. Within 1.5 eV of the Fermi level it is lowest (0.009) at +0.50 eV."]}, "run_times": {"this_property": ["Our DFT code, r²SCAN single point with density of states, 2 runs (10 atoms, 192 k-points, 1,176-point k-mesh for the density of states): 30 to 45 s each on 16 vCPUs (Intel Xeon).", "Of these, the runs added for the analysis of the shells (methods run: r²SCAN) used 8.0 vCPU-minutes.", "Of these, the runs added for the analysis of the Fermi level (methods run: r²SCAN) used 12 vCPU-minutes.", "A calculation may also rest on runs that weren't added for it."]}}